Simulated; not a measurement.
{"formula": "AlCl3", "space_group": "C2/m", "property": "relaxed structure and ground state", "method": {"name": "BEEF-vdW", "program": "VASP 6.6.1", "in_general": "The crystal is relaxed with density functional theory in VASP, a plane-wave PAW code, using BEEF-vdW, a nonlocal van der Waals functional that was trained on molecules, solids and surfaces, with spin. DFT starts from a learned potential's guess (PET-MAD or PET-OMat) where that lies near the starting structure, and from the starting structure too where the guess goes far. A few collinear magnetic orders are tried wherever a moment survives, and the relaxation keeps the starting symmetry unless such an order lowers it. All this is at 0 K, for perfectly ordered crystals, without zero-point energy, spin–orbit coupling or a Hubbard U. VASP gives the energies, forces and stresses, and our own optimiser moves the atoms and the cell, with the stress corrected for the finite cutoff."}, "values": {"volume_Å3_per_atom": 24.09, "density_g_per_cm3": 2.3, "formation_energy_eV_per_atom": -1.642, "band_gap_eV": 5.31, "least_direct_gap_eV": 5.39, "magnetic_order": "none"}, "structure": {"cell": {"a": 6.039, "b": 10.452, "c": 6.422, "beta": 108.01}, "sites": [["Al", "4g", 0, 0.1666, 0], ["Cl", "4i", 0.2096, 0, 0.2202], ["Cl", "8j", 0.2477, 0.1806, 0.7818]], "relaxed_in": "BEEF-vdW", "starting_structure": "a measured one from the Crystallography Open Database", "before_relaxation": {"space_group": "C2/m", "cell": {"a": 5.914, "b": 10.234, "c": 6.148, "beta": 108.25}, "sites": [["Al", "4g", 0, 0.1662, 0], ["Cl", "4i", 0.2147, 0, 0.2263], ["Cl", "8j", 0.2482, 0.1787, 0.7752]]}}, "measured": ["Measured at an unlisted temperature: a = 5.914 Å, b = 10.234 Å, c = 6.148 Å and β = 108.25° (Zhurnal Neorganicheskoi Khimii 37, 266, 1992; COD 1535669). The relaxed volume is 9.1% larger. In the measured cell, the relaxed fractional coordinates put every atom within 0.05 Å of its measured place."], "notes_on_the_results": {"notes": ["Relaxed AlCl₃: space group C2/m, 8 atoms in the primitive cell, 24.09 Å³ per atom, 2.30 g/cm³", "Neighbours: Al has 6 Cl at 2.35 Å [AlCl₆ octahedron, angles 84 to 95°]. Cl1 has 2 Al at 2.35 Å (96° apart). Cl2 has 2 Al at 2.35 Å (96° apart). The shortest Al–Al distance is 3.48 Å.", "The strongest bonds, judged by their lengths, form layers, and the shortest contact between those is Cl–Cl at 3.91 Å.", "Formation energy: −1.642 eV per atom, from fcc Al (space group Fm-3m) and Cl₂ molecules.", "Magnetism: no moments survive from a start with parallel spins.", "Band gap (BEEF-vdW): 5.31 eV, indirect, from the zone-boundary point k = (0, 1, 0) to Γ. The least direct gap is 5.39 eV, at the zone-boundary point k = (0, 1, 0). Here k is in the reciprocal axes of the conventional cell."]}, "run_times": {"this_calculation": ["VASP, BEEF-vdW single point (8 atoms, 3×3×3 k-mesh, spin-polarised, light settings): 26 s on 16 vCPUs (Intel Xeon).", "The learned potential PET-OMat, finite-difference Hessian to precondition DFT's relaxation, 2 runs (8 atoms): 9 s each on 4 vCPUs (AMD EPYC).", "VASP, BEEF-vdW relaxation, 2 runs (8 atoms): 88 s (3×3×3 k-mesh, 4 steps) and 3.3 min (96 k-points, 3 steps) on 16 vCPUs.", "VASP, BEEF-vdW single point with band energies (8 atoms, 60 k-points, bands at 101 k-points): 68 s on 16 vCPUs (AMD EPYC).", "Together these used 1.7 vCPU-hours."]}}